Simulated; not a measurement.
{"material": "amorphous As₄₅Se₅₅", "nominal_atomic_percent": {"As": 45.0, "Se": 55.0}, "how_its_cells_were_made": "A learned potential (a NEP) cooled 6 melts of about 100 atoms (starting temperature 1200 K) at 0.7 K/ps, under 0.3 GPa, and another, PET-MAD, annealed them. VASP, in r²SCAN+rVV10 without spin, then relaxed each glass's atoms and volume at 0 K. The melts were cooled under a load, which was chosen to bring six trial glasses near their measured densities. So fast a quench leaves more disorder than a real glass has, and the composition may really crystallise or unmix.", "cell": "Number 3 of 6. One cell's values scatter about the glass's.", "atoms_in_the_cell": {"As": 44, "Se": 54}, "structure": {"method": "A learned potential's quench, last relaxed in r²SCAN+rVV10 by our DFT code.", "cubic_cell_side_angstrom": 14.168, "positions_angstrom": {"As": [[0.02, 3.01, 2.53], [13.59, 2.9, 8.94], [11.66, 4.3, 8.02], [0.42, 8.33, 0.57], [6.67, 12.0, 3.85], [3.98, 3.43, 1.46], [9.78, 9.83, 9.37], [3.06, 0.35, 7.81], [5.86, 8.09, 4.46], [1.39, 13.81, 4.16], [8.4, 14.13, 12.84], [13.89, 5.46, 2.0], [8.64, 5.25, 12.61], [8.69, 8.38, 12.46], [10.62, 2.12, 7.32], [1.11, 12.86, 6.55], [3.85, 11.09, 2.94], [10.74, 9.54, 11.69], [3.28, 7.73, 9.71], [8.49, 3.3, 9.94], [10.1, 5.51, 5.56], [7.21, 3.56, 2.39], [7.93, 6.91, 7.77], [1.02, 8.61, 6.92], [13.09, 0.18, 9.32], [5.51, 3.73, 11.77], [0.56, 8.55, 3.11], [11.75, 10.84, 3.24], [10.74, 13.3, 0.95], [12.32, 3.37, 4.27], [10.62, 4.04, 2.53], [11.6, 4.21, 0.17], [6.35, 13.98, 7.88], [4.06, 8.0, 13.74], [13.93, 8.87, 10.4], [12.1, 10.91, 7.41], [7.36, 12.4, 11.26], [4.66, 4.45, 4.94], [3.17, 13.02, 11.36], [2.55, 4.09, 9.55], [13.36, 0.26, 6.81], [6.11, 10.51, 14.14], [9.11, 11.33, 5.56], [2.98, 14.11, 0.46]], "Se": [[5.17, 9.48, 12.16], [2.65, 6.04, 8.1], [1.15, 6.31, 3.73], [8.26, 13.2, 0.9], [1.51, 7.47, 11.33], [6.74, 3.21, 4.71], [14.13, 10.73, 5.94], [2.31, 0.71, 10.09], [5.8, 1.84, 1.37], [8.36, 13.49, 4.72], [5.02, 1.8, 7.59], [1.15, 6.05, 0.18], [1.53, 11.76, 2.9], [2.41, 9.69, 8.52], [12.47, 5.66, 5.02], [6.42, 5.14, 13.54], [3.79, 9.4, 4.74], [11.71, 11.1, 0.82], [8.34, 2.73, 7.61], [9.67, 7.75, 6.31], [3.54, 5.1, 11.65], [6.81, 10.68, 5.92], [4.6, 13.15, 4.03], [10.79, 0.9, 9.4], [13.43, 0.05, 3.36], [2.35, 2.29, 0.15], [9.75, 3.17, 13.31], [12.7, 2.17, 0.8], [7.58, 8.89, 9.12], [13.37, 7.83, 8.3], [10.27, 5.0, 9.81], [12.3, 8.5, 3.4], [8.48, 10.37, 13.78], [4.96, 6.13, 3.23], [1.41, 13.25, 13.03], [10.76, 13.61, 12.73], [9.41, 10.2, 3.43], [3.13, 3.03, 3.69], [5.87, 8.41, 1.15], [9.14, 12.12, 9.64], [11.55, 12.95, 6.28], [2.43, 9.65, 0.28], [1.03, 3.01, 7.24], [9.41, 5.94, 3.22], [6.51, 0.28, 10.26], [5.73, 7.07, 6.67], [12.95, 11.76, 9.43], [0.42, 4.2, 10.67], [9.6, 6.83, 14.11], [6.55, 4.73, 9.83], [12.16, 7.61, 11.48], [4.41, 12.52, 7.93], [9.18, 2.16, 2.59], [4.72, 14.08, 12.92]]}}, "density": {"method": "The volume that VASP's r²SCAN+rVV10 gave after the learned potential's quench.", "known_error": "It was about 4% under the measured density in 32 chalcogenide glasses and films.", "g_per_cm3": 4.41}, "thermal_conductivity": {"method": "Calculated by the harmonic theory of Allen and Feldman, in r²SCAN+rVV10 without spin, by our plane-wave PAW DFT code. That relaxed the cell's atoms again at its volume, to 0.003 eV/Å, and found its force constants by perturbation theory, at 300 eV and Γ. They were interpolated to 4×4×4 wavevectors, with the long-ranged forces of the Born charges. A mode's diffusivity sums its couplings to the others by the heat flux, and we gave that sum's delta function a Gaussian's standard deviation of 0.39 meV, which is four spacings of the lower half of the modes. The modes have Bose–Einstein statistics, and the structure is frozen at every temperature. Anharmonicity, the long free paths of sound waves, any electrons' heat and a film's interfaces are left out.", "known_error": "It usually reads low, and it failed its check on changes. For about 35 chalcogenide glasses and films at room temperature, it gave a median of about 0.75 of the measured value, and 0.6 to 1.15 for eight in ten. Most bulk selenides read about 0.7, as did Ge₂Sb₂Te₅, the best-measured film, while one laboratory's films and two Te-rich glasses mostly read high. It followed the changes among bulk Ge–Ga–Se glasses, but among like tellurides it did worse than assuming none. Other temperatures are unchecked, and many such glasses soften or crystallise below 600 K.", "cautions": ["Some of these results are doubtful; see the notes after them."], "at_300_k_w_per_m_k": 0.147, "along_x_y_and_z_at_300_k_w_per_m_k": [0.175, 0.139, 0.128], "by_temperature_w_per_m_k": {"100 K": 0.131, "150 K": 0.14, "200 K": 0.144, "250 K": 0.146, "300 K": 0.147, "400 K": 0.149, "500 K": 0.149, "600 K": 0.149}, "notes_on_the_results": {"cautions": ["In this cell, some interpolated modes away from Γ are imaginary, and are left out."]}}, "dielectric_response": {"method": "Perturbation theory in r²SCAN+rVV10 by our DFT code, on one shifted k-point, with the ions' part from the harmonic modes at Γ. One soft mode can dominate that part in a cell.", "known_error": "These weren't checked against measurements, and defect levels in a quenched cell's gap can inflate them. In 99 chalcogenide cells the electronic constant was a median 6% above that of a method in VASP, and the static one 9%. In this cell, the program warned that the k-points may be too few for this response.", "electronic_dielectric_constant": 8.89, "static_dielectric_constant": 13.7, "mean_born_charges_e": {"As": 1.53, "Se": -1.25}}, "run_times": ["r²SCAN+rVV10 relaxation, perturbation theory with a field and Allen–Feldman sums in our DFT code (98 atoms): 957 s on 16 vCPUs (AMD EPYC)."]}